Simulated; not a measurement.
{"subject": "A step of wet etching: the Si–O bond of SiF–O at a bridgehead of the cage Si(OSiH₂O)₃SiH, attacked in water by HF with H₃O⁺, with 3 further water molecules", "context": "The cluster is a free molecule that stands for one site of SiO₂, with no lattice to hold it. The etchant is met in acidified HF. Clusters and etchants are crossed systematically, so this needn't be a workable etch, and one step's rate isn't a film's etch rate.", "cluster_smiles": "F[Si:1]12O[SiH2]O[SiH](O[SiH2]O1)O[SiH2][O:2]2", "etchant_smiles": "[FH:3].[OH3+]", "numbered_atoms": "1 is the centre, 2 leaves it, and 3 or an atom like it attacks. Protons on N, O, S and halogens are free to move, so the names are of the starting forms.", "total_charge": 1, "method": {"search": "A learned potential (OrbMol-v2), with a correction for the solvent that we fitted to DFT, searched at random for the complexes, intermediates and saddles, with protons passing directly or by way of the other molecules. It kept only paths on which the named etchant breaks the named bond, though a water may bind the centre too, and which leave the cluster's other bonds whole. So an attack by another of the molecules, on another bond or on a capping group may be faster. Most of that search ran on a quicker network that we taught to copy the potential, which then refined the lowest. All structures are closed shells, so no path by way of radicals, or of the solid's own electrons and holes, was searched.", "structures_and_vibrations": "B3LYP-D4 in PySCF, in a C-PCM continuum of water with SMD's radii (but at least 2 Å for metals), then converged the lowest candidates, followed each saddle downhill to both its ends by relaxations in short steps, and gave the vibrations, by differences of its forces. Its basis is def2-SVP on H to F, and def2-TZVP on heavier atoms without the main groups' f functions, with diffuse functions on N, chalcogens and halogens. Every structure, vibration and energy here is from DFT or beyond. ", "energies": "Final energies are single points by PySCF, in the def2-TZVPD basis with density fitting, in SMD's continuum of water at 25 °C, with SMD18's radii for Br and I and at least 2 Å for each metal. Elements past Kr have def2's scalar-relativistic core potentials, and there is no other relativity, no spin–orbit coupling and no counterpoise correction. The second continuum is C-PCM, with 1.2 times the van der Waals radii (1.32 Å for H, and at least 2.4 Å for metals) and no surface tensions. The values in a vacuum are on the same structures. There most ions with two or more negative charges don't bind their last electrons, which only the basis holds in. CCSD(T) is a composite estimate of its basis limit in a vacuum, with ωB97M-V's solvation energy added: Hartree–Fock in quadruple zeta, MP2's correlation extrapolated from triple and quadruple zeta (both by PySCF), and Psi4's DLPNO-CCSD(T) less its local MP2 in triple zeta, with its normal cut-offs, but for a tight one on pairs and looser ones on triples. The bases are jun-cc-pV(n+d)Z for H, B to F and Al to Cl, cc-pwCVnZ for the d block, and aug-cc-pwCVnZ less its highest diffuse shell for the heavier p block, with core potentials from Cu on. The d block's outer cores and the heavier p block's d shells are correlated, and other cores are frozen. On 14 small reactions of ours, the local approximation was 0.014 eV (0.6% of their mean size) from canonical CCSD(T) on average, and at most 0.04 eV (3%), and bound every complex a little too weakly.", "charges_and_bond_orders": "Charges, Wiberg's bond orders (both in intrinsic atomic orbitals) and frontier levels are ωB97M-V's in SMD. Atoms are numbered by their lines in that point's own structure, and angles are in degrees.", "free_energies": "A free energy adds to each method's energy the zero-point and thermal terms of a rigid rotor and harmonic oscillator, with Grimme's free-rotor entropy for soft modes, at 1 mol/L. Each state is the lowest arrangement that was found for it, with no symmetry number or entropy of conformers, so values are for one bond. Changes of conformer and of hydrogen bonds, the moves of protons away from an intermediate's centre or within the reactants' and products' complexes, and a metal's uptake of water are all taken to be fast.", "barriers_and_rates": "The barrier is the largest rise in free energy along the path, from the separate reactants, their complex, or any intermediate that is reached before that rise's top. B3LYP-D4, with estimated thermal terms, judges which minima off the path are so reached. But where such a minimum seemed deep enough to raise the barrier, and its way in lay within about 30 kJ/mol of that top, ωB97M-V at 25 °C settles it for all methods. Every method's barrier is along the path that is lowest by ωB97M-V, which needn't be its own lowest. Rates are Eyring's, with no tunnelling or recrossing. The continuum is that of pure water at 25 °C at every temperature, which is a rough stand-in for a hot or concentrated bath, and its own entropy is counted in the energy. Bringing molecules together costs a gas's entropy here, so a barrier from the separate reactants probably grows too fast with temperature, by roughly 15 kJ/mol in 100 K, and these rates give no reliable activation energy."}, "known_errors": "These calculations missed their check against measurements, in every method. On 31 measured rates of molecules in water, ωB97M-V's barriers are 13 kJ/mol (17%) off on average, which is over a hundredfold in rate. It orders 49 of 53 clearly different pairs of molecules' rates rightly, but its differences are about as far off as the measured ones are large. Against 19 etch rates of Si, Ge and their compounds, each taken as one site's barrier, it's 27 kJ/mol (30%) off, and orders only 16 of 21 clear pairs rightly, so it doesn't predict selectivities. Its 22 activation energies are 30 kJ/mol (51%) too low on average. No molecule tested an oxidation, fluoride's attack on Si, or any bond of Si or Ge but Si–O, and nothing tested HfO₂, ZrO₂, a low-k film or any III–V compound but AlN. For Si–O bonds, ωB97M-V's barriers are 13 kJ/mol (19%) too high on average for four methylsiloxanes with H₃O⁺ and OH⁻, but 30 (30%) too low against six etch rates of silica. In our own tests, three new searches in place of the one, with an earlier and less thorough way of following them up, moved 102 barriers by 4 kJ/mol (6%) on average, 13 of them by over 10, and by at most 26. Converging and vibrating the structures again in a triple-zeta basis on every atom moved 21 smaller cases' barriers by 1.2 kJ/mol (1.4%) on average, and by at most 4. The forces leave out the grid's response. Adding it, on a finer grid, moved 34 structures' free energies by 0.3 kJ/mol on average (0.4% of a typical barrier), and by at most 3.", "separate_reactants": {"about": "The zero of every level is the cluster alone at 1 mol/L, and the etchant together with its waters at 1 mol/L, each in the continuum. That leaves out the coming together of HF and H₃O⁺ from a dilute bath, whose free energy is +21 kJ/mol by ωB97M-V at 1 mol/L, from three waters round each.", "cluster": {"centre": "Si2", "centre's_charge": 2.01, "centre's_neighbours": [{"atoms": "Si2–O12", "group": "O(Si), which leaves", "length_ang": 1.615, "bond_order": 0.74, "charge": -1.01, "hydrogen_bonds_accepted": 0}, {"atoms": "Si2–F1", "group": "F", "length_ang": 1.591, "bond_order": 0.66, "charge": -0.57, "hydrogen_bonds_accepted": 0, "angle_from_the_leaving_atom": 108}, {"atoms": "Si2–O3", "group": "O(Si)", "length_ang": 1.615, "bond_order": 0.74, "charge": -1.01, "hydrogen_bonds_accepted": 0, "angle_from_the_leaving_atom": 111}, {"atoms": "Si2–O9", "group": "O(Si)", "length_ang": 1.615, "bond_order": 0.74, "charge": -1.01, "hydrogen_bonds_accepted": 0, "angle_from_the_leaving_atom": 111}], "highest_filled_eV": -10.83, "lowest_empty_eV": 0.785}, "etchant_with_its_waters": {"molecules": "HF + H₃O⁺ + 3 H₂O", "highest_filled_eV": -12.274, "imaginary_modes_counted_as_real_per_cm": ["30i"]}}, "mechanism": "associative: the centre takes a new group, and the bond breaks afterwards", "lowest_path_found": [{"point": "the reactants' complex", "molecules": "Si₅H₇O₆F + HF + H₃O⁺ + 3 H₂O", "free_energy_at_25_C_kJ_per_mol": {"ωB97M-V": 34.2, "PBE0-D3(BJ)": 35.8, "r²SCAN-D4": 36.4, "LC-ωPBE-D3(BJ)": 35.8, "ωB97M-V in C-PCM": 41.6}, "energy_without_thermal_terms_by_ωB97M-V_kJ_per_mol": -28.9, "centre": "Si2", "centre's_charge": 2.0, "centre's_neighbours": [{"atoms": "Si2–O12", "group": "O(Si), which leaves", "length_ang": 1.61, "bond_order": 0.75, "charge": -1.01, "hydrogen_bonds_accepted": 0}, {"atoms": "Si2–F1", "group": "F", "length_ang": 1.592, "bond_order": 0.66, "charge": -0.56, "hydrogen_bonds_accepted": 0, "angle_from_the_leaving_atom": 108}, {"atoms": "Si2–O3", "group": "O(Si)", "length_ang": 1.626, "bond_order": 0.72, "charge": -1.01, "hydrogen_bonds_accepted": 1, "angle_from_the_leaving_atom": 110}, {"atoms": "Si2–O9", "group": "O(Si)", "length_ang": 1.611, "bond_order": 0.75, "charge": -1.01, "hydrogen_bonds_accepted": 0, "angle_from_the_leaving_atom": 111}]}, {"point": "saddle 1", "what": "Between the two ends of its descents, Si2–F13 forms and H34 moves from F13 to O17.", "unstable_mode_per_cm": "148i", "that_mode_mostly_changes": ["Si2–F13"], "free_energy_at_25_C_kJ_per_mol": {"ωB97M-V": 66.0, "PBE0-D3(BJ)": 73.2, "r²SCAN-D4": 67.6, "LC-ωPBE-D3(BJ)": 70.3, "ωB97M-V in C-PCM": 88.5}, "energy_without_thermal_terms_by_ωB97M-V_kJ_per_mol": -12.0, "centre": "Si2", "centre's_charge": 1.96, "centre's_neighbours": [{"atoms": "Si2–O12", "group": "O(Si), which leaves", "length_ang": 1.634, "bond_order": 0.7, "charge": -1.01, "hydrogen_bonds_accepted": 0}, {"atoms": "Si2–F1", "group": "F", "length_ang": 1.605, "bond_order": 0.64, "charge": -0.57, "hydrogen_bonds_accepted": 0, "angle_from_the_leaving_atom": 116}, {"atoms": "Si2–O3", "group": "O(Si)", "length_ang": 1.632, "bond_order": 0.71, "charge": -1.01, "hydrogen_bonds_accepted": 0, "angle_from_the_leaving_atom": 117}, {"atoms": "Si2–O9", "group": "O(Si)", "length_ang": 1.674, "bond_order": 0.64, "charge": -1.02, "hydrogen_bonds_accepted": 0, "angle_from_the_leaving_atom": 101}, {"atoms": "Si2–F13", "group": "F", "length_ang": 2.139, "bond_order": 0.23, "charge": -0.57, "hydrogen_bonds_accepted": 2, "angle_from_the_leaving_atom": 83}], "other_changing_bonds": [{"atoms": "F13–H34", "length_ang": 1.372, "bond_order": 0.23}, {"atoms": "O17–H34", "length_ang": 1.056, "bond_order": 0.59}]}, {"point": "intermediate 1", "what": "an adduct", "molecules": "Si₅H₇O₆F₂⁻ + 2 H₃O⁺ + 2 H₂O", "free_energy_at_25_C_kJ_per_mol": {"ωB97M-V": 55.9, "PBE0-D3(BJ)": 61.3, "r²SCAN-D4": 54.6, "LC-ωPBE-D3(BJ)": 59.1, "ωB97M-V in C-PCM": 77.1}, "energy_without_thermal_terms_by_ωB97M-V_kJ_per_mol": -22.5, "centre": "Si2", "centre's_charge": 1.95, "centre's_neighbours": [{"atoms": "Si2–O12", "group": "O(Si), which leaves", "length_ang": 1.806, "bond_order": 0.49, "charge": -0.97, "hydrogen_bonds_accepted": 1}, {"atoms": "Si2–F1", "group": "F", "length_ang": 1.641, "bond_order": 0.6, "charge": -0.58, "hydrogen_bonds_accepted": 1, "angle_from_the_leaving_atom": 87}, {"atoms": "Si2–O3", "group": "O(Si)", "length_ang": 1.652, "bond_order": 0.68, "charge": -1.01, "hydrogen_bonds_accepted": 0, "angle_from_the_leaving_atom": 92}, {"atoms": "Si2–O9", "group": "O(Si)", "length_ang": 1.652, "bond_order": 0.68, "charge": -1.01, "hydrogen_bonds_accepted": 0, "angle_from_the_leaving_atom": 91}, {"atoms": "Si2–F13", "group": "F", "length_ang": 1.722, "bond_order": 0.49, "charge": -0.6, "hydrogen_bonds_accepted": 1, "angle_from_the_leaving_atom": 175}]}, {"point": "saddle 2", "what": "Between the two ends of its descents, H28 moves from O16 to O12.", "unstable_mode_per_cm": "519i", "that_mode_mostly_changes": ["O12–H28", "O16–H28"], "free_energy_at_25_C_kJ_per_mol": {"ωB97M-V": 48.2, "PBE0-D3(BJ)": 53.2, "r²SCAN-D4": 45.5, "LC-ωPBE-D3(BJ)": 50.8, "ωB97M-V in C-PCM": 61.5}, "energy_without_thermal_terms_by_ωB97M-V_kJ_per_mol": -20.3, "note": "By ωB97M-V, with the thermal terms, it lies under a neighbouring minimum, and so is no barrier from that side.", "centre": "Si2", "centre's_charge": 1.96, "centre's_neighbours": [{"atoms": "Si2–O12", "group": "O(Si), which leaves", "length_ang": 1.862, "bond_order": 0.44, "charge": -0.91, "hydrogen_bonds_accepted": 1}, {"atoms": "Si2–F1", "group": "F", "length_ang": 1.631, "bond_order": 0.61, "charge": -0.58, "hydrogen_bonds_accepted": 0, "angle_from_the_leaving_atom": 86}, {"atoms": "Si2–O3", "group": "O(Si)", "length_ang": 1.646, "bond_order": 0.68, "charge": -1.01, "hydrogen_bonds_accepted": 0, "angle_from_the_leaving_atom": 89}, {"atoms": "Si2–O9", "group": "O(Si)", "length_ang": 1.64, "bond_order": 0.69, "charge": -1.01, "hydrogen_bonds_accepted": 0, "angle_from_the_leaving_atom": 91}, {"atoms": "Si2–F13", "group": "F", "length_ang": 1.706, "bond_order": 0.51, "charge": -0.6, "hydrogen_bonds_accepted": 1, "angle_from_the_leaving_atom": 175}], "other_changing_bonds": [{"atoms": "O12–H28", "length_ang": 1.218, "bond_order": 0.4}, {"atoms": "O16–H28", "length_ang": 1.202, "bond_order": 0.42}]}, {"point": "intermediate 2", "what": "an adduct", "molecules": "Si₅H₈O₆F₂ + H₃O⁺ + 3 H₂O", "free_energy_at_25_C_kJ_per_mol": {"ωB97M-V": 46.9, "PBE0-D3(BJ)": 55.1, "r²SCAN-D4": 51.3, "LC-ωPBE-D3(BJ)": 52.7, "ωB97M-V in C-PCM": 53.4}, "energy_without_thermal_terms_by_ωB97M-V_kJ_per_mol": -26.5, "centre": "Si2", "centre's_charge": 1.98, "centre's_neighbours": [{"atoms": "Si2–O12", "group": "OH(Si), which leaves", "length_ang": 2.006, "bond_order": 0.33, "charge": -0.84, "hydrogen_bonds_accepted": 0}, {"atoms": "Si2–F1", "group": "F", "length_ang": 1.666, "bond_order": 0.55, "charge": -0.59, "hydrogen_bonds_accepted": 1, "angle_from_the_leaving_atom": 176}, {"atoms": "Si2–O3", "group": "O(Si)", "length_ang": 1.627, "bond_order": 0.71, "charge": -1.01, "hydrogen_bonds_accepted": 0, "angle_from_the_leaving_atom": 85}, {"atoms": "Si2–O9", "group": "O(Si)", "length_ang": 1.649, "bond_order": 0.68, "charge": -1.0, "hydrogen_bonds_accepted": 1, "angle_from_the_leaving_atom": 87}, {"atoms": "Si2–F13", "group": "F", "length_ang": 1.61, "bond_order": 0.64, "charge": -0.57, "hydrogen_bonds_accepted": 0, "angle_from_the_leaving_atom": 84}]}, {"point": "saddle 3", "what": "Between the two ends of its descents, Si2–O12 breaks.", "unstable_mode_per_cm": "101i", "that_mode_mostly_changes": ["Si2–O12"], "free_energy_at_25_C_kJ_per_mol": {"ωB97M-V": 46.2, "PBE0-D3(BJ)": 55.0, "r²SCAN-D4": 51.1, "LC-ωPBE-D3(BJ)": 53.6, "ωB97M-V in C-PCM": 51.8}, "energy_without_thermal_terms_by_ωB97M-V_kJ_per_mol": -26.0, "note": "By ωB97M-V, with the thermal terms, it lies under a neighbouring minimum, and so is no barrier from that side.", "centre": "Si2", "centre's_charge": 2.0, "centre's_neighbours": [{"atoms": "Si2–O12", "group": "OH(Si), which leaves", "length_ang": 2.179, "bond_order": 0.24, "charge": -0.86, "hydrogen_bonds_accepted": 0}, {"atoms": "Si2–F1", "group": "F", "length_ang": 1.647, "bond_order": 0.57, "charge": -0.59, "hydrogen_bonds_accepted": 1, "angle_from_the_leaving_atom": 176}, {"atoms": "Si2–O3", "group": "O(Si)", "length_ang": 1.616, "bond_order": 0.73, "charge": -1.01, "hydrogen_bonds_accepted": 0, "angle_from_the_leaving_atom": 83}, {"atoms": "Si2–O9", "group": "O(Si)", "length_ang": 1.636, "bond_order": 0.7, "charge": -1.0, "hydrogen_bonds_accepted": 1, "angle_from_the_leaving_atom": 84}, {"atoms": "Si2–F13", "group": "F", "length_ang": 1.601, "bond_order": 0.65, "charge": -0.56, "hydrogen_bonds_accepted": 0, "angle_from_the_leaving_atom": 81}]}, {"point": "the products' complex", "molecules": "Si₅H₈O₆F₂ + H₃O⁺ + 3 H₂O", "free_energy_at_25_C_kJ_per_mol": {"ωB97M-V": 10.5, "PBE0-D3(BJ)": 14.7, "r²SCAN-D4": 12.2, "LC-ωPBE-D3(BJ)": 15.5, "ωB97M-V in C-PCM": 15.2}, "energy_without_thermal_terms_by_ωB97M-V_kJ_per_mol": -55.8, "centre": "Si2", "centre's_charge": 2.07, "centre's_neighbours": [{"atoms": "Si2–O12", "group": "OH(Si), which leaves", "length_ang": 3.59, "bond_order": 0, "charge": -0.87, "hydrogen_bonds_accepted": 1}, {"atoms": "Si2–F1", "group": "F", "length_ang": 1.592, "bond_order": 0.65, "charge": -0.57, "hydrogen_bonds_accepted": 0}, {"atoms": "Si2–O3", "group": "O(Si)", "length_ang": 1.593, "bond_order": 0.77, "charge": -1.01, "hydrogen_bonds_accepted": 0}, {"atoms": "Si2–O9", "group": "O(Si)", "length_ang": 1.593, "bond_order": 0.77, "charge": -1.01, "hydrogen_bonds_accepted": 0}, {"atoms": "Si2–F13", "group": "F", "length_ang": 1.595, "bond_order": 0.65, "charge": -0.57, "hydrogen_bonds_accepted": 0}]}], "barrier": {"at_25_C_kJ_per_mol": {"ωB97M-V": 66.0, "PBE0-D3(BJ)": 73.2, "r²SCAN-D4": 67.6, "LC-ωPBE-D3(BJ)": 70.3, "ωB97M-V in C-PCM": 88.5}, "range_over_the_methods_kJ_per_mol": 22.5, "that_range_as_percent_of_ωB97M-V's_barrier": 34, "by_ωB97M-V_it_runs": "from the separate reactants to saddle 1", "its_parts_by_ωB97M-V_kJ_per_mol": {"energy_in_a_vacuum": 25.9, "the_continuum": -37.9, "zero_point_energy": 18.0, "thermal_enthalpy": -1.8, "minus_T_times_entropy": 61.9}, "the_same_rise_by_the_structures'_B3LYP-D4_kJ_per_mol": 72.7}, "rates": [{"celsius": 25, "barrier_by_ωB97M-V_kJ_per_mol": 66.0, "log10_of_the_rate_per_second_with_1_mol_per_L_of_etchant_with_its_parts_together": {"ωB97M-V": 1.2, "PBE0-D3(BJ)": 0.0, "r²SCAN-D4": 1.0, "LC-ωPBE-D3(BJ)": 0.5, "ωB97M-V in C-PCM": -2.7}}, {"celsius": 80, "barrier_by_ωB97M-V_kJ_per_mol": 77.3, "log10_of_the_rate_per_second_with_1_mol_per_L_of_etchant_with_its_parts_together": {"ωB97M-V": 1.4, "PBE0-D3(BJ)": 0.4, "r²SCAN-D4": 1.2, "LC-ωPBE-D3(BJ)": 0.8, "ωB97M-V in C-PCM": -1.9}}], "net_reaction": {"about": "That bond's reaction with the neutral reagent, between separate molecules in the continuum with no explicit water, each at 1 mol/L but for water, which is pure. Against eight measured equilibria, ωB97M-V's net reactions are 28 kJ/mol (109%) too favourable for the four in which HF replaces a borate's OH, and 6 (47%) off on average for the rest. Against the NBS tables (Wagman et al., J. Phys. Chem. Ref. Data 11, Suppl. 2, 1982), ωB97M-V in SMD hydrates a lone HF 14 kJ/mol (43%) too weakly, and a water 4 kJ/mol (16%) too strongly, which by itself makes the side with HF too high.", "smiles": "F + F[Si]12O[SiH2]O[SiH](O[SiH2]O1)O[SiH2]O2 >> O[SiH2]O[SiH]1O[SiH2]O[Si](F)(F)O[SiH2]O1", "free_energy_at_25_C_kJ_per_mol": {"ωB97M-V": -11.8, "PBE0-D3(BJ)": -8.2, "r²SCAN-D4": -17.0, "LC-ωPBE-D3(BJ)": -6.3, "CCSD(T)": -9.9, "ωB97M-V in C-PCM": -9.5}, "energy_without_thermal_terms_by_ωB97M-V_kJ_per_mol": -49.1}, "starts_in_the_search": 10181, "series": ["SiF with three bridges to a siloxane cage, in which what changes is the cage", "SiF–O at a bridgehead of the cage Si(OSiH₂O)₃SiH with each etchant"], "structures_ang": {"the separate cluster": ["F 0.180 -1.635 -3.010", "Si 0.095 -0.876 -1.614", "O -0.776 -1.783 -0.601", "Si -1.382 -1.867 0.934", "O -0.910 -0.519 1.744", "Si -0.111 0.903 1.669", "O -0.776 1.813 0.486", "Si -1.095 1.950 -1.119", "O -0.617 0.552 -1.860", "O 1.448 0.605 1.283", "Si 2.484 -0.072 0.204", "O 1.596 -0.675 -1.053", "H -2.853 -1.900 0.855", "H -0.818 -3.055 1.596", "H -0.193 1.598 2.949", "H -0.314 3.067 -1.678", "H -2.546 2.111 -1.314", "H 3.388 0.967 -0.318", "H 3.201 -1.185 0.848"], "the reactants' complex": ["F 2.279 -1.442 -0.981", "Si 1.595 -0.077 -0.530", "O 0.328 0.186 -1.515", "Si -0.624 1.490 -1.930", "O -0.532 2.593 -0.725", "Si 0.198 3.192 0.607", "O 1.779 3.432 0.257", "Si 3.109 2.666 -0.329", "O 2.676 1.108 -0.674", "O 0.095 2.091 1.807", "Si 0.477 0.570 2.295", "O 1.099 -0.239 0.994", "F -0.508 -3.144 1.908", "O 0.634 -3.877 -0.066", "O -2.704 0.493 0.738", "O -0.956 -2.398 -1.765", "O -2.305 -1.991 0.405", "H -0.085 2.080 -3.167", "H -2.003 1.005 -2.080", "H -0.428 4.445 1.013", "H 3.542 3.312 -1.579", "H 4.158 2.650 0.705", "H 1.520 0.644 3.332", "H -0.734 -0.122 2.758", "H 0.037 -3.471 1.082", "H 0.140 -3.425 -0.793", "H 1.542 -3.534 -0.117", "H -3.397 0.813 0.138", "H -3.023 0.701 1.631", "H -2.459 -0.978 0.561", "H -1.393 -2.745 -2.559", "H -0.536 -1.556 -2.021", "H -1.676 -2.349 1.094", "H -1.843 -2.123 -0.494"], "saddle 1": ["F 1.803 -2.734 -0.765", "Si 1.264 -1.466 0.058", "O 0.066 -1.686 1.144", "Si -0.214 -1.376 2.732", "O 0.231 0.175 3.069", "Si 1.021 1.464 2.460", "O 2.593 1.099 2.233", "Si 3.539 -0.155 1.706", "O 2.573 -1.316 1.093", "O 0.358 1.796 0.984", "Si 0.825 1.531 -0.588", "O 1.323 -0.023 -0.708", "F -0.364 -1.805 -1.286", "O -2.547 -0.607 -0.840", "O -2.411 0.608 -3.204", "O -2.487 1.214 0.927", "O -0.309 -0.882 -3.526", "H 0.579 -2.283 3.583", "H -1.662 -1.512 2.968", "H 0.874 2.613 3.349", "H 4.276 -0.713 2.855", "H 4.448 0.388 0.678", "H -0.357 1.771 -1.431", "H 1.959 2.406 -0.931", "H -1.673 -1.120 -0.896", "H -2.617 -0.112 -1.710", "H -2.496 0.102 -0.083", "H -2.240 1.564 -3.138", "H -3.133 0.509 -3.848", "H -1.099 -0.241 -3.506", "H -2.790 0.926 1.803", "H -1.573 1.537 1.058", "H 0.500 -0.361 -3.682", "H -0.258 -1.310 -2.562"], "intermediate 1": ["F 1.941 -0.973 -0.420", "Si 0.299 -0.977 -0.403", "O -0.523 -0.117 0.743", "Si -1.669 1.047 0.839", "O -2.859 0.752 -0.259", "Si -3.180 0.184 -1.755", "O -3.171 -1.454 -1.721", "Si -2.000 -2.617 -1.682", "O -0.564 -1.849 -1.508", "O -2.011 0.695 -2.777", "Si -0.374 0.689 -2.970", "O 0.365 0.444 -1.516", "F 0.397 -2.321 0.669", "O 0.715 -1.656 3.249", "O 1.763 2.328 -0.631", "O 3.106 1.028 1.168", "O 1.669 0.613 3.320", "H -2.265 0.992 2.185", "H -1.081 2.374 0.556", "H -4.488 0.660 -2.198", "H -2.279 -3.513 -0.544", "H -1.982 -3.335 -2.969", "H -0.017 -0.353 -3.950", "H 0.034 2.031 -3.430", "H 1.312 -2.295 3.671", "H 0.597 -1.961 2.318", "H 1.161 1.544 -1.020", "H 1.250 -0.391 3.273", "H 1.172 2.989 -0.225", "H 2.338 1.928 0.108", "H 4.023 1.296 1.350", "H 3.155 0.169 0.706", "H 2.226 0.791 2.493", "H 0.940 1.258 3.332"], "saddle 2": ["F 1.252 -0.440 1.828", "Si 1.111 0.142 0.311", "O 2.343 0.064 -0.776", "Si 2.919 0.870 -2.086", "O 1.836 0.630 -3.308", "Si 0.531 -0.334 -3.532", "O -0.764 0.326 -2.791", "Si -1.485 0.607 -1.338", "O -0.338 0.733 -0.180", "O 0.842 -1.790 -2.855", "Si 1.176 -2.528 -1.426", "O 0.614 -1.585 -0.173", "F 1.596 1.672 0.892", "O -1.337 -0.684 3.098", "O -0.480 3.145 1.838", "O -1.235 -2.469 1.115", "O -2.324 1.517 2.124", "H 4.215 0.272 -2.449", "H 3.017 2.319 -1.831", "H 0.264 -0.483 -4.960", "H -2.205 1.890 -1.422", "H -2.392 -0.518 -1.035", "H 0.412 -3.786 -1.358", "H 2.626 -2.747 -1.313", "H 0.315 2.670 1.505", "H -0.382 -0.551 3.240", "H -1.703 -0.946 3.960", "H -0.319 -2.034 0.471", "H -0.215 3.555 2.677", "H -1.520 2.228 2.025", "H -2.046 -2.419 0.580", "H -1.373 -1.864 1.899", "H -2.989 1.881 2.735", "H -1.960 0.659 2.535"], "intermediate 2": ["F -0.643 -2.339 0.642", "Si -0.447 -0.687 0.726", "O 0.211 -0.657 2.214", "Si 1.371 -1.295 3.194", "O 2.731 -0.408 2.903", "Si 3.035 0.836 1.883", "O 2.887 0.295 0.348", "Si 1.952 0.177 -0.990", "O 0.528 -0.583 -0.599", "O 1.910 2.002 2.117", "Si 0.301 2.294 2.043", "O -0.352 1.314 0.838", "F -2.017 -0.418 0.490", "O -2.529 0.418 -2.857", "O -2.157 -3.431 -1.480", "O -1.387 2.389 -1.265", "O -0.989 -1.556 -2.745", "H 1.629 -2.705 2.855", "H 0.949 -1.104 4.591", "H 4.374 1.361 2.123", "H 2.635 -0.676 -1.975", "H 1.653 1.524 -1.510", "H -0.332 1.972 3.329", "H 0.073 3.680 1.603", "H -0.314 -1.287 -2.077", "H -2.633 0.775 -3.754", "H -0.767 1.774 0.026", "H -0.697 2.855 -1.768", "H -1.707 -3.317 -0.620", "H -1.938 -4.330 -1.773", "H -2.137 1.147 -2.320", "H -2.047 3.068 -1.047", "H -1.496 -2.350 -2.316", "H -1.647 -0.736 -2.829"], "saddle 3": ["F -0.614 -2.462 0.547", "Si -0.413 -0.834 0.698", "O 0.219 -0.785 2.184", "Si 1.384 -1.370 3.195", "O 2.724 -0.453 2.917", "Si 3.035 0.820 1.935", "O 2.888 0.322 0.386", "Si 1.962 0.213 -0.956", "O 0.564 -0.615 -0.597", "O 1.922 1.986 2.208", "Si 0.310 2.278 2.103", "O -0.308 1.335 0.874", "F -1.961 -0.483 0.491", "O -2.471 0.413 -2.846", "O -2.001 -3.548 -1.714", "O -1.371 2.400 -1.265", "O -0.900 -1.536 -2.821", "H 1.682 -2.777 2.878", "H 0.925 -1.172 4.579", "H 4.380 1.324 2.190", "H 2.673 -0.592 -1.961", "H 1.613 1.558 -1.445", "H -0.331 1.908 3.375", "H 0.097 3.688 1.733", "H -0.233 -1.293 -2.137", "H -2.609 0.783 -3.733", "H -0.724 1.788 0.074", "H -0.684 2.873 -1.765", "H -1.690 -3.412 -0.799", "H -2.970 -3.497 -1.666", "H -2.088 1.147 -2.305", "H -2.039 3.073 -1.053", "H -1.400 -2.359 -2.438", "H -1.570 -0.721 -2.865"], "the products' complex": ["F -0.078 2.098 -1.327", "Si -0.729 0.801 -1.982", "O 0.353 -0.366 -2.048", "Si 0.903 -1.896 -1.782", "O -0.346 -2.821 -1.272", "Si -1.516 -3.065 -0.162", "O -2.750 -2.044 -0.468", "Si -3.281 -0.504 -0.601", "O -2.066 0.434 -1.197", "O -0.920 -2.771 1.326", "Si -0.034 -1.693 2.196", "O 0.183 -0.319 1.305", "F -1.097 1.248 -3.468", "O 1.332 3.214 1.278", "O 3.298 0.766 -1.653", "O -1.105 1.968 1.746", "O 2.388 0.963 0.749", "H 1.390 -2.431 -3.064", "H 1.943 -1.849 -0.742", "H -1.998 -4.442 -0.241", "H -3.630 0.025 0.729", "H -4.407 -0.476 -1.548", "H 1.299 -2.274 2.441", "H -0.769 -1.383 3.438", "H 1.682 3.623 2.086", "H 0.423 2.907 1.506", "H 4.159 1.207 -1.739", "H 1.592 0.360 0.891", "H 2.737 1.169 -2.335", "H -0.383 0.486 1.475", "H -1.509 2.052 2.625", "H -1.811 2.192 1.118", "H 2.036 1.918 0.943", "H 2.709 0.901 -0.220"]}, "run_times": ["search by a learned potential (OrbMol-v2) plus a model of solvation (34 atoms): 815 s on 32 vCPUs (AMD EPYC).", "convergence of saddles, with the descents to their ends, by B3LYP-D4 in C-PCM water, in PySCF, 3 runs (34 atoms): 1,203 to 1,728 s each on 16 vCPUs (AMD EPYC).", "relaxation of the lowest candidates by B3LYP-D4 in C-PCM water, in PySCF, 4 runs (34 atoms): 825 to 1,298 s each on 16 vCPUs (AMD EPYC).", "vibrations by B3LYP-D4 in C-PCM water, in PySCF, 14 runs (34 atoms): 730 to 1,221 s each on 32 vCPUs (AMD EPYC, Intel Xeon).", "search by a learned potential (OrbMol-v2) plus a model of solvation, 3 runs (15 to 21 atoms): 26 to 392 s each on 16 vCPUs (AMD EPYC).", "relaxation of the lowest candidates by B3LYP-D4 in C-PCM water, in PySCF, 2 runs (19 to 21 atoms): 70 to 513 s each on 8 vCPUs (AMD EPYC).", "vibrations by B3LYP-D4 in C-PCM water, in PySCF, 2 runs (19 to 21 atoms): 524 to 912 s each on 16 vCPUs (AMD EPYC, Intel Xeon).", "relaxation of the lowest candidates by B3LYP-D4 in C-PCM water, in PySCF, 2 runs (2 to 15 atoms): 12 to 165 s each on 4 vCPUs (AMD EPYC, Intel Xeon).", "vibrations by B3LYP-D4 in C-PCM water, in PySCF, 2 runs (2 to 15 atoms): 7 to 311 s each on 4 vCPUs (AMD EPYC).", "search by a learned potential (OrbMol-v2) plus a model of solvation (2 atoms): 11 s on 4 vCPUs (AMD EPYC).", "def2-TZVPD single points in PySCF, in four functionals in SMD water, and in ωB97M-V also in C-PCM and a vacuum, 7 runs (34 atoms): 1,218 to 1,706 s each on 8 vCPUs (AMD EPYC).", "def2-TZVPD single points in PySCF, in four functionals in SMD water, and in ωB97M-V also in C-PCM and a vacuum, 4 runs (2 to 21 atoms): 11 to 846 s each on 4 vCPUs (AMD EPYC)."]}